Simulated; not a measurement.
{"series": "The resistance of grain boundaries in Ni (fcc): the misorientation of the (114) twin, on other planes through [1-10]", "what_changes": "the plane's inclination to (114). A member keeps its usual name, which may be another description of the same boundary.", "about": "These values are gathered from the members' own records, and the series may have further members that aren't given here. A pair of members is compared in the methods that have both. The methods disagree on it if two put it in opposite orders, each by more than any stated margin, and it's otherwise too close to tell if one is within that margin. Signs are counted likewise. A percentage is null where the mean size is within the margin. Agreement between methods doesn't show that they're right.", "quantities": [{"quantity": "the specific resistance at 300 K, in fΩ m²", "methods_and_checks": ["The resistance leaves out the perfect crystals' ballistic one. In a magnet each spin's resistance is found alone, and the two are combined in parallel. This method missed its lab check. As a share of what measured polycrystals show for each boundary crossed, which is itself uncertain by up to twofold, the median resistance of clean coincidence boundaries was about 90% in Al, 20% in Cu and 20% in Ni. Against less certain measurements it was about 50% in Au and 80% in Mo. Aluminium's coherent twin resisted 9 times as much as in its one measurement, in each of two programs. Earlier studies by this method missed too, as real boundaries in bulk metals resisted more than the calculated ones."], "members": [{"member": "Σ9 (114)[1-10] symmetric tilt boundary, at 0.0°"}, {"member": "Σ9 (111)/(-1-15)[1-10] asymmetric tilt boundary, at 35.3°"}, {"member": "Σ9 (771)/(-5-57)[1-10] asymmetric tilt boundary, at 64.8°"}, {"member": "Σ9 (221)[1-10] symmetric tilt boundary, at 90.0°"}]}]}